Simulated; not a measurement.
{"material": "amorphous SiO₂/largely crystalline HfO₂ with an oxide layer of 50% Ba and 50% Rb", "family": "dipole layers between amorphous silica and largely crystalline hafnia", "design": {"dopant": "Ba", "codopant": "Rb", "share": 50}, "added_cations_1e14_per_cm2": {"Ba": 3.63, "Rb": 3.63}, "method": "Learned potentials made this structure. NEP89 quenched the two films, and PET-MAD relaxed them, and then, with every mass set to 25 u, melted the middle of the stack at 5000 K, held it at 3200 K for 4.5 ps, cooled it to 1400 K in 9 ps and then to 100 K, and relaxed it. r²SCAN at 500 eV (PAW, Γ point, dipole correction) then relaxed it for up to 12 steps, towards 0.12 eV/Å. Atoms tagged 0 stayed where the potentials put them, and those tagged 2 moved as one body. The undoped stacks' and crystalline oxides' values were calculated beforehand in the DFT code, with the same PAW files. A threshold shift is the vacuum step of a blank, which is the same stack with a layer of HfO₂, less this stack's.", "check_against_measurements": "This method missed its check: for six elements, differences between mean shifts were 0.32 V off, where 0.25 was allowed and predicting no change gives 0.44. That supports a large change's direction, and not its size. The other quantities are unchecked. No measured shift was compared for Ba. No measured shift was compared for Rb.", "limits": "There is no silicon channel, gate metal or fixed charge, and the layer was put at the interface by hand. The potentials have no explicit long-range electrostatics. PET-MAD's energies favour large dipoles more than r²SCAN's do, so it probably exaggerates differences between layers. The slab's free faces can set its gap. The melt's height is fixed by an assumed volume for each oxide, which the added thickness mostly repeats.", "note": "This is one small glass. Its step scatters from glass to glass by 0.6 to 1.2 V, depending on the layer, so only the mean of many is a prediction. A state's shares are as the DFT code divides it among the atoms, and another division would give other shares.", "zero_of_the_shifts": "The blank only adds HfO₂ to HfO₂, which should shift nothing, yet its vacuum step lies 0.26 ± 0.05 V from that of the stack with no layer, for an unknown cause. So the zero of these shifts is unsure by about that much, and those from the blank were mostly more negative than the measured ones.", "threshold_shift_of_all_cells_V": {"mean": -1.64, "standard_error": 0.106, "cells": 126, "mean_from_the_stack_with_no_layer": -1.378}, "r2SCAN": {"vacuum_step_hafnia_less_silica_eV": -0.57, "slab_gap_eV": 3.71, "highest_filled_state_shares": {"O": 0.95, "Si": 0.03, "Hf": 0.0, "Rb": 0.01, "Ba": 0.01}, "lowest_empty_state_shares": {"O": 0.41, "Si": 0.0, "Hf": 0.58, "Rb": 0.0, "Ba": 0.0}, "threshold_shift_V": -0.406, "largest_force_left_eV_per_angstrom": 0.059, "dopants": {"Ba": {"effective_coordination_number": 5.27, "oxygen_bond_angstrom": 2.714, "share_of_its_oxygens_on_Si": 0.9, "share_of_its_oxygens_on_Hf": 0.38}, "Rb": {"effective_coordination_number": 6.32, "oxygen_bond_angstrom": 2.866, "share_of_its_oxygens_on_Si": 0.41, "share_of_its_oxygens_on_Hf": 0.77}}, "Si_O_Si_bridges": 41, "oxygens_on_one_Si": 14, "O_O_bonds": 0}, "structure_from_the_learned_potentials": {"cell_angstrom": [10.5, 10.5, 30.0], "elements": "O O O O O O Si O Si Si Si O O O O O Si Si Si O O O O O O Si Si Si O O O Si O O O O Si O O O O Si O O O O Si Si O O Si Si O O Si O O O O O Si Si Si Si O O O Si O O O Si O O Hf O O Hf O Hf O O O Hf O Hf O O O O Hf O Hf Hf Hf Hf O O O O O O Hf O O O Hf O Hf O O O O Hf O O Hf Hf O O O Hf O O Hf O Hf O O O Hf Hf O O O Hf Hf O O O O Hf O O Rb Ba O Ba Rb Rb O O O Rb O Ba O Ba", "tags": "10111001101101000101001001100010000101111001000010001111001111100101010121112212222122111221211121121122211112112222121221122112211122122111222111111111111111", "positions_angstrom": [[7.862, 2.451, 10.307], [5.072, 6.774, 6.775], [5.674, 3.94, 9.73], [7.406, 4.877, 11.314], [0.554, 10.0, 10.283], [7.881, 7.636, 6.438], [1.552, 8.604, 6.78], [5.797, 8.977, 10.878], [4.411, 4.918, 9.899], [4.148, 9.952, 6.613], [4.316, 5.459, 15.106], [4.737, 6.164, 10.94], [2.979, 3.093, 6.682], [3.939, 0.488, 10.581], [3.766, 5.393, 8.505], [9.77, 1.144, 8.869], [4.413, 2.364, 6.914], [7.097, 8.698, 9.941], [8.202, 1.289, 9.273], [3.341, 4.269, 11.042], [1.189, 4.68, 8.264], [5.832, 3.13, 6.606], [0.814, 8.492, 12.141], [2.469, 7.542, 7.645], [9.342, 5.638, 5.716], [7.163, 0.577, 16.533], [4.303, 9.529, 11.361], [9.357, 4.074, 6.163], [6.7, 7.83, 8.629], [0.802, 9.751, 7.644], [1.225, 6.73, 9.999], [0.252, 5.694, 9.125], [4.373, 0.968, 6.065], [9.897, 6.681, 8.124], [2.63, 5.498, 6.182], [8.041, 7.546, 10.738], [3.447, 0.871, 9.067], [5.666, 6.382, 15.405], [9.436, 10.359, 12.518], [6.1, 2.716, 12.186], [9.009, 6.251, 12.726], [7.42, 2.819, 6.885], [1.883, 1.278, 8.883], [4.262, 5.13, 13.463], [0.444, 3.66, 6.075], [4.423, 2.023, 8.502], [1.805, 4.212, 6.807], [0.62, 0.262, 8.883], [4.255, 3.909, 15.661], [3.784, 10.035, 8.205], [9.432, 7.019, 6.584], [6.34, 7.835, 7.052], [4.396, 9.809, 12.922], [9.664, 5.264, 10.249], [1.833, 7.632, 11.211], [7.15, 7.13, 18.074], [8.34, 2.939, 5.477], [7.462, 1.465, 7.819], [2.41, 6.531, 12.298], [3.129, 8.529, 10.8], [9.065, 5.427, 14.219], [8.54, 6.003, 11.184], [3.674, 5.578, 12.059], [3.541, 6.37, 7.23], [8.438, 3.956, 7.561], [7.752, 10.195, 9.713], [2.795, 9.296, 5.907], [6.695, 3.462, 10.928], [5.598, 9.187, 6.487], [1.474, 0.661, 12.566], [0.24, 7.899, 6.041], [0.43, 10.137, 11.94], [7.814, 2.945, 22.504], [1.539, 6.821, 18.886], [8.067, 3.241, 18.037], [3.146, 6.372, 15.65], [7.813, 9.946, 22.505], [3.975, 1.191, 23.002], [8.87, 6.745, 15.245], [1.309, 6.44, 24.097], [7.857, 1.193, 24.462], [10.341, 6.442, 22.703], [10.34, 2.942, 22.705], [6.275, 3.341, 20.754], [2.604, 4.691, 24.473], [1.31, 2.94, 24.097], [10.329, 4.485, 14.28], [0.869, 8.216, 21.135], [0.028, 9.646, 18.971], [7.857, 4.693, 24.46], [6.564, 2.94, 24.092], [4.06, 8.185, 20.96], [9.227, 4.691, 22.989], [10.289, 3.052, 20.179], [4.459, 9.778, 19.988], [8.284, 9.931, 19.728], [0.163, 1.191, 24.518], [7.949, 10.457, 17.814], [9.412, 0.851, 20.809], [5.417, 1.19, 24.523], [1.27, 1.74, 20.584], [3.348, 2.873, 18.256], [1.31, 9.94, 24.098], [0.163, 4.692, 24.519], [2.563, 6.444, 22.516], [6.089, 2.587, 18.936], [4.993, 2.82, 17.194], [6.683, 5.188, 20.328], [2.98, 2.812, 20.213], [10.34, 9.94, 22.706], [1.852, 9.17, 16.454], [1.519, 4.289, 20.2], [5.088, 9.941, 22.71], [6.564, 6.44, 24.091], [2.604, 1.194, 24.474], [5.416, 8.19, 24.522], [0.824, 10.204, 20.716], [9.227, 1.191, 22.99], [8.739, 5.141, 17.955], [2.562, 2.945, 22.514], [7.814, 6.445, 22.504], [8.116, 6.31, 19.637], [4.008, 8.815, 18.242], [2.605, 8.193, 24.471], [3.976, 8.19, 23.0], [5.536, 0.937, 16.686], [1.926, 8.729, 18.294], [5.417, 4.69, 24.522], [7.856, 8.192, 24.459], [7.9, 2.053, 16.371], [1.078, 6.309, 20.738], [7.359, 5.951, 16.44], [0.162, 8.19, 24.519], [5.088, 2.941, 22.71], [8.226, 3.058, 20.037], [6.564, 9.94, 24.092], [9.228, 8.191, 22.989], [6.403, 10.115, 20.001], [4.294, 4.224, 20.846], [8.629, 8.084, 20.468], [5.088, 6.44, 22.708], [3.975, 4.69, 23.001], [2.562, 9.947, 22.515], [9.723, 5.183, 20.684], [0.98, 7.419, 14.608], [7.768, 8.672, 13.344], [7.738, 4.617, 14.678], [8.355, 2.256, 13.672], [1.23, 4.659, 16.906], [0.085, 0.697, 16.507], [2.461, 10.23, 19.575], [4.206, 1.3, 20.886], [10.083, 2.779, 18.271], [4.474, 6.186, 18.877], [7.341, 10.266, 15.17], [3.578, 1.984, 12.854], [6.423, 4.292, 17.169], [4.307, 8.908, 15.664]]}, "structure_after_r2SCAN": {"cell_angstrom": [10.5, 10.5, 30.0], "elements": "O O O O O O Si O Si Si Si O O O O O Si Si Si O O O O O O Si Si Si O O O Si O O O O Si O O O O Si O O O O Si Si O O Si Si O O Si O O O O O Si Si Si Si O O O Si O O O Si O O Hf O O Hf O Hf O O O Hf O Hf O O O O Hf O Hf Hf Hf Hf O O O O O O Hf O O O Hf O Hf O O O O Hf O O Hf Hf O O O Hf O O Hf O Hf O O O Hf Hf O O O Hf Hf O O O O Hf O O Rb Ba O Ba Rb Rb O O O Rb O Ba O Ba", "tags": "10111001101101000101001001100010000101111001000010001111001111100101010121112212222122111221211121121122211112112222121221122112211122122111222111111111111111", "positions_angstrom": [[7.876, 2.449, 10.306], [5.072, 6.774, 6.775], [5.714, 3.933, 9.652], [7.384, 4.858, 11.29], [0.561, 9.979, 10.271], [7.881, 7.636, 6.438], [1.552, 8.604, 6.78], [5.797, 8.97, 10.86], [4.448, 4.898, 9.867], [4.148, 9.952, 6.613], [4.366, 5.295, 15.043], [4.777, 6.142, 10.904], [2.979, 3.093, 6.682], [3.937, 0.481, 10.574], [3.766, 5.393, 8.505], [9.77, 1.144, 8.869], [4.413, 2.364, 6.914], [7.107, 8.69, 9.944], [8.202, 1.289, 9.273], [3.377, 4.242, 10.987], [1.189, 4.68, 8.264], [5.832, 3.13, 6.606], [0.839, 8.451, 12.129], [2.469, 7.542, 7.645], [9.342, 5.638, 5.716], [7.118, 0.389, 16.374], [4.299, 9.516, 11.332], [9.357, 4.074, 6.163], [6.7, 7.83, 8.629], [0.802, 9.751, 7.644], [1.224, 6.723, 9.987], [0.252, 5.694, 9.125], [4.373, 0.968, 6.065], [9.897, 6.681, 8.124], [2.63, 5.498, 6.182], [8.044, 7.514, 10.728], [3.447, 0.871, 9.067], [5.691, 6.238, 15.367], [9.414, 10.269, 12.478], [6.046, 2.686, 12.113], [9.023, 6.151, 12.703], [7.42, 2.819, 6.885], [1.883, 1.278, 8.883], [4.328, 5.084, 13.387], [0.444, 3.66, 6.075], [4.423, 2.023, 8.502], [1.805, 4.212, 6.807], [0.62, 0.262, 8.883], [4.327, 3.7, 15.47], [3.784, 10.035, 8.205], [9.432, 7.019, 6.584], [6.34, 7.835, 7.052], [4.372, 9.777, 12.893], [9.658, 5.232, 10.221], [1.859, 7.611, 11.192], [7.166, 6.968, 18.105], [8.34, 2.939, 5.477], [7.462, 1.465, 7.819], [2.457, 6.501, 12.254], [3.142, 8.509, 10.749], [9.083, 5.32, 14.204], [8.539, 5.96, 11.166], [3.71, 5.538, 12.01], [3.541, 6.37, 7.23], [8.438, 3.956, 7.561], [7.756, 10.189, 9.702], [2.795, 9.296, 5.907], [6.684, 3.448, 10.891], [5.598, 9.187, 6.487], [1.449, 0.612, 12.577], [0.24, 7.899, 6.041], [0.421, 10.085, 11.934], [7.81, 2.639, 22.308], [1.553, 6.527, 18.707], [8.045, 3.068, 17.925], [3.161, 6.142, 15.618], [7.809, 9.64, 22.308], [3.971, 0.886, 22.805], [8.84, 6.648, 15.21], [1.306, 6.135, 23.9], [7.853, 0.888, 24.265], [10.338, 6.137, 22.506], [10.337, 2.636, 22.508], [6.248, 2.97, 20.588], [2.6, 4.385, 24.276], [1.306, 2.635, 23.901], [10.41, 4.477, 14.268], [0.956, 7.916, 20.942], [0.026, 9.32, 18.776], [7.853, 4.387, 24.263], [6.56, 2.634, 23.895], [4.105, 7.881, 20.762], [9.223, 4.386, 22.793], [10.281, 2.744, 20.004], [4.48, 9.485, 19.801], [8.308, 9.599, 19.5], [0.16, 0.885, 24.321], [7.933, 10.163, 17.568], [9.401, 0.52, 20.592], [5.414, 0.884, 24.326], [1.266, 1.434, 20.402], [3.362, 2.592, 18.047], [1.306, 9.634, 23.901], [0.159, 4.386, 24.322], [2.56, 6.139, 22.319], [6.112, 2.3, 18.732], [5.022, 2.595, 17.03], [6.67, 4.824, 20.2], [2.963, 2.508, 20.009], [10.336, 9.635, 22.51], [1.868, 8.99, 16.309], [1.52, 3.988, 19.999], [5.084, 9.635, 22.513], [6.56, 6.134, 23.894], [2.601, 0.888, 24.277], [5.413, 7.884, 24.326], [0.823, 9.892, 20.527], [9.223, 0.886, 22.793], [8.729, 4.972, 17.902], [2.558, 2.64, 22.318], [7.811, 6.139, 22.308], [8.089, 6.04, 19.647], [4.023, 8.532, 18.063], [2.601, 7.888, 24.275], [3.972, 7.885, 22.803], [5.479, 0.681, 16.51], [1.938, 8.448, 18.123], [5.413, 4.385, 24.326], [7.852, 7.887, 24.262], [7.778, 1.897, 16.272], [1.09, 6.008, 20.551], [7.369, 5.823, 16.445], [0.159, 7.884, 24.323], [5.084, 2.635, 22.513], [8.223, 2.74, 19.884], [6.56, 9.634, 23.895], [9.224, 7.885, 22.792], [6.434, 9.832, 19.787], [4.278, 3.903, 20.656], [8.714, 7.823, 20.424], [5.085, 6.134, 22.511], [3.971, 4.385, 22.804], [2.558, 9.641, 22.319], [9.711, 4.861, 20.535], [0.999, 7.19, 14.54], [7.789, 8.494, 13.333], [7.796, 4.458, 14.66], [8.275, 2.08, 13.591], [1.258, 4.411, 16.803], [0.009, 0.421, 16.32], [2.476, 9.948, 19.405], [4.26, 1.035, 20.68], [10.049, 2.538, 18.09], [4.478, 5.909, 18.751], [7.342, 10.225, 14.939], [3.582, 1.946, 12.896], [6.386, 4.161, 17.109], [4.288, 8.737, 15.519]]}, "run_times": ["melt and quench of 2 cells with the learned potential PET-MAD, 64 runs (158 atoms): 2,030 to 7,822 s each on 4 vCPUs (AMD EPYC, Intel Xeon).", "r²SCAN relaxation, 126 runs (158 atoms): 132 to 1,208 s each on 16 vCPUs (AMD EPYC, Intel Xeon).", "HSE06 single point, 4 runs (158 atoms): 403 to 913 s each on 16 vCPUs (AMD EPYC, Intel Xeon)."]}